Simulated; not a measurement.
{"formula": "CsMnBr3", "space_group": "P6_3/mmc", "property": "relaxed structure and ground state", "method": {"name": "r²SCAN", "program": "VASP 6.6.1", "in_general": "The crystal is relaxed with density functional theory in VASP, a plane-wave PAW code, using r²SCAN, a meta-GGA functional, with spin. DFT starts from a learned potential's guess (PET-MAD or PET-OMat) where that lies near the starting structure, and from the starting structure too where the guess goes far. A few collinear magnetic orders are tried wherever a moment survives, and the relaxation keeps the starting symmetry unless such an order lowers it. All this is at 0 K, for perfectly ordered crystals, without zero-point energy, spin–orbit coupling, a Hubbard U or long-range dispersion forces. VASP gives the energies, forces and stresses, and our own optimiser moves the atoms and the cell, with the stress corrected for the finite cutoff."}, "values": {"volume_Å3_per_atom": 33.13, "density_g_per_cm3": 4.29, "formation_energy_eV_per_atom": -1.628, "cohesive_energy_eV_per_atom": 3.2, "band_gap_eV": 3.27, "least_direct_gap_eV": 3.29, "magnetic_order": "antiferromagnetic", "net_spin_moment_μB_per_formula_unit": 0.0, "largest_atomic_spin_moment_μB": 4.48}, "structure": {"cell": {"a": 7.691, "c": 6.469}, "sites": [["Cs", "2c", "1/3", "2/3", 0.25], ["Mn", "2a", 0, 0, 0], ["Br", "6h", 0.8391, 0.6782, 0.25]], "relaxed_in": "r²SCAN", "starting_structure": "a measured one from the Crystallography Open Database", "before_relaxation": {"space_group": "P6_3/mmc", "cell": {"a": 7.618, "c": 6.519}, "sites": [["Cs", "2c", "1/3", "2/3", 0.25], ["Mn", "2a", 0, 0, 0], ["Br", "6h", 0.847, 0.694, 0.25]]}}, "measured": ["Measured at an unlisted temperature: a = 7.618 Å and c = 6.519 Å (Seifert and Dau, Zeitschrift für anorganische und allgemeine Chemie 391, 302, 1972; COD 1532232). The relaxed volume is 1.1% larger. In the measured cell, the relaxed fractional coordinates put every atom within 0.11 Å of its measured place."], "notes_on_the_results": {"notes": ["Relaxed CsMnBr₃: space group P6_3/mmc, 10 atoms in the primitive cell, 33.13 Å³ per atom, 4.29 g/cm³", "Neighbours: Cs has 12 Br (6 at 3.85 and 6 at 3.97 Å) [CsBr₁₂ anticuboctahedron]. Mn has 6 Br at 2.68 Å [MnBr₆ octahedron]. Br has 2 Mn at 2.68 Å (74° apart) and 4 Cs (2 at 3.85 and 2 at 3.97 Å). The shortest Mn–Mn distance is 3.23 Å.", "Formation energy: −1.628 eV per atom, from bcc Cs (space group Im-3m), antiferromagnetic δ-Mn (space group Im-3m, lower in r²SCAN than its usual form) and solid Br₂ (space group Cmce).", "Magnetism: antiferromagnetic, with no net moment. Spins are opposed in all of the Mn–Mn pairs at 3.23 Å. The spins form alternating (001) layers, 3.2 Å apart. The moments within atomic spheres, whose radii are about 0.4 of each atom's shortest bond and so grow with it, are Mn ±4.48 μB.", "This is the lowest state found from six collinear starts. On the structure relaxed from parallel spins, rougher runs with fewer k-points give the states these energies in meV per Mn, by the share of Mn–Mn pairs that are opposed: this order (all at 3.26 Å and none at 7.69 Å), −30; all at 3.26 Å and 2/3 at 7.69 Å, −30; half at 3.26 Å and 2/3 at 7.69 Å, −16.6; half at 3.26 Å and none at 7.69 Å, −15.8; parallel, 0. With each relaxed and with the full k-points, this state lies 32 meV per Mn below parallel spins. The list leaves out further states, from −1.2 up.", "Band gap (r²SCAN): 3.27 eV, indirect, from a point near k = (0.17, 0, 0.24) to A. At their nearest, the two edges' k-points lie 0.30 Å⁻¹ apart. The least direct gap is 3.29 eV, at A. Here k is in the reciprocal axes of the conventional cell."]}, "run_times": {"this_calculation": ["VASP, r²SCAN single point, 8 runs (spin-polarised): from 3.2 min (10 atoms, 3×3×3 k-mesh, light settings) to 18 min (20 atoms, 18 k-points, light settings) on 4 vCPUs, summing to 60 min.", "VASP, r²SCAN single point, 4 runs (spin-polarised): from 2.5 min (10 atoms, 80 k-points) to 9.1 min (20 atoms, 24 k-points, light settings) on 16 vCPUs, summing to 26 min.", "The learned potential PET-OMat, finite-difference Hessian to precondition DFT's relaxation, 2 runs (10 atoms): 10 to 12 s each on 4 vCPUs (Intel Xeon).", "VASP, r²SCAN relaxation, 2 runs (10 atoms, 3×3×3 k-mesh, spin-polarised, 3 steps): 4.3 to 4.8 min each on 16 vCPUs (Intel Xeon).", "VASP, r²SCAN single point with band energies (10 atoms, 80 k-points, bands at 100 k-points, spin-polarised): 8.0 min on 16 vCPUs (Intel Xeon).", "Together these used 15 vCPU-hours."]}}